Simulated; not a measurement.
{"formula": "TaNb5Ir2", "space_group": "P-4m2", "property": "Bader charges", "method": {"name": "r²SCAN, with Bader's analysis of the density", "program": "our DFT code", "known_error": "In our tests on over 100 crystals, our DFT code's and VASP's mean charges of an element differed by 0.01 e in the median, and by about 0.3 e at most, in perchlorates, where our DFT code's match a calculation with all the electrons."}, "notes": ["A Bader charge is not an oxidation state: in a salt it's usually smaller, and in an alloy it also counts how the atoms share the space.", "Our own script averages the atoms' charges, and gives any maximum of the density on a bond between two like atoms of a non-metal or metalloid to those atoms.", "Electrons between the atoms, as in an electride, count as an atom's unless the density has a maximum there.", "The values leave out spin–orbit coupling."], "values": {"mean_charges_e": {"Ta": 0.73, "Nb": 0.77, "Ir": -2.28}, "mean_basin_volumes_Å3": {"Ta": 15.5, "Nb": 14.7, "Ir": 23.7}}, "structure": {"cell": {"a": 5.139, "c": 5.167}, "sites": [["Ta", "1a", 0, 0, 0], ["Nb", "1d", 0, 0, 0.5], ["Nb", "4k", 0.2496, 0.5, 0.2497], ["Ir", "2g", 0, 0.5, 0.7521]], "relaxed_in": "r²SCAN", "starting_structure": "a calculated one from the Open Quantum Materials Database"}, "ground_state": {"method": "r²SCAN", "program": "our DFT code", "energy_above_hull_meV_per_atom": 0, "magnetic_order": "none"}, "run_times": {"this_property": ["Our DFT code, r²SCAN single point with Bader charges (8 atoms, 640 k-points): 38 s on 4 vCPUs (AMD EPYC)."]}}